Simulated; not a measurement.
{"formula": "Sr6Ir(CN2)2N3", "space_group": "P2_12_12", "property": "relaxed structure and formation energy", "method": {"name": "r²SCAN", "program": "dft", "known_error": "On compounds other than oxides and halides in our tests, it missed measured formation enthalpies by 0.06 eV per atom and volumes by 1.6% on average. Its competing phases and elements may have used any of our builds. Put on one zero, their energies agreed within 0.13 meV per atom in nine of ten, but about one magnetic run in fifty ended in another state."}, "notes": ["A learned potential took the relaxation's first steps, and DFT finished it. No distortion of lower symmetry was looked for, except any that an order of spins or orbitals brings, so the crystal may be unstable against one.", "The values with spin–orbit coupling rest on a further run, with no atom moved and the spins started along c. All the others leave it out.", "The hull is built from a list of measured and predicted phases of these elements, in the same method. Most of those were relaxed by a learned potential and then loosely by DFT, which in a few left the potential's cell as it was.", "In our tests the cohesive energies of 22 transition metals missed by 0.4 eV per atom on average, and a compound carries its elements' errors in proportion.", "A label such as Sr1 counts that element's sites, in the structure's order.", "Our list of phases has no other structure of this formula, so none was compared.", "Its gap is called direct or indirect in the zone of the magnetic cell, which is twice as large as the crystal's primitive cell and folds its bands.", "With spin–orbit coupling a gap in r²SCAN is usually too narrow, so it needn't be nearer the real one than the gap without.", "The magnetic orders were compared without spin–orbit coupling, which is strong on Ir, and can change which is lowest.", "r²SCAN can choose the wrong magnetic order, or give one to a crystal that really has none."], "caution": "Some of these results are doubtful; see the notes after them.", "structure": {"cell": {"a": 9.947, "b": 14.644, "c": 3.866}, "sites": [["Sr", "4c", 0.0698, 0.3898, 0.4423], ["Sr", "4c", 0.0938, 0.836, 0.9918], ["Sr", "4c", 0.2444, 0.5591, 0.9437], ["Ir", "2a", 0, 0, 0.5196], ["C", "4c", 0.2287, 0.2212, 0.6825], ["N", "2b", 0, 0.5, 0.9366], ["N", "4c", 0.1348, 0.2483, 0.8619], ["N", "4c", 0.1691, 0.6948, 0.4689], ["N", "4c", 0.1772, 0.9444, 0.5266]], "relaxed_in": "r²SCAN", "before_relaxation": {"source": "a guess, made by putting other elements into another crystal's structure, and relaxing or resizing it with learned potentials", "space_group": "P2_12_12", "cell": {"a": 9.892, "b": 14.734, "c": 3.901}, "sites": [["Sr", "4c", 0.0703, 0.3897, 0.4291], ["Sr", "4c", 0.0907, 0.8343, 0.9877], ["Sr", "4c", 0.2433, 0.5615, 0.9331], ["Ir", "2a", 0, 0, 0.5239], ["C", "4c", 0.2288, 0.2227, 0.6869], ["N", "2b", 0, 0.5, 0.923], ["N", "4c", 0.1358, 0.2524, 0.8641], ["N", "4c", 0.1692, 0.6945, 0.4625], ["N", "4c", 0.1739, 0.9464, 0.5332]]}}, "values": {"formation_energy_eV_per_atom": -0.859, "energy_above_hull_meV_per_atom": 0, "cohesive_energy_eV_per_atom": 5.02, "band_gap_eV": 1.08, "gap_is_direct": false, "least_direct_gap_eV": 1.1, "density_g_per_cm3": 4.95, "volume_Å3_per_atom": 17.6, "magnetic_order": "antiferromagnetic", "kind_of_order_is_decided_in_this_method": true, "net_moment_μB_per_formula_unit": 0.0, "formation_energy_with_spin_orbit_eV_per_atom": -0.857, "band_gap_with_spin_orbit_eV": 0.95, "dimensions_of_bonding": 3, "is_polar": false, "nearest_neighbours_Å": {"C–N": 1.23, "Ir–N": 1.94, "Sr–N": 2.54}, "neighbours": {"Sr1": "6 N (5 at 2.60 to 2.71 and 1 at 3.12 Å) [SrN₆ octahedron, uneven bonds, angles 81 to 96°]", "Sr2": "6 N at 2.54 to 3.04 Å and 1 C at 2.74 Å [2 more C at 3.52 to 3.57 Å]", "Sr3": "5 N at 2.58 to 2.94 Å and 1 C at 2.79 Å [1 more N at 3.11 Å]", "Ir": "2 N at 1.94 Å (178° apart)", "C": "2 N at 1.23 and 1.24 Å (174° apart) and 2 Sr at 2.74 and 2.79 Å", "N1": "6 Sr (2 at 2.58, 2 at 2.60 and 2 at 2.63 Å)", "N2": "1 C at 1.23 Å and 5 Sr (2 at 2.64 to 2.71 and 3 at 3.04 to 3.12 Å)", "N3": "1 C at 1.24 Å and 5 Sr at 2.68 to 2.99 Å", "N4": "1 Ir at 1.94 Å and 5 Sr at 2.54 to 2.76 Å"}, "shortest_distances_of_other_pairs_Å": {"Sr–Ir": 3.16, "Sr–Sr": 3.51, "Ir–Ir": 3.87}, "lowest_mixture_of_other_formulas": [{"formula": "Sr4(CN2)N2", "space_group": "Pnma", "share_of_atoms": 0.562, "formation_energy_eV_per_atom": -0.842, "structure_is_from": "the Materials Project"}, {"formula": "SrCN2", "space_group": "Pnma", "share_of_atoms": 0.25, "formation_energy_eV_per_atom": -0.982, "structure_is_from": "the Materials Project"}, {"formula": "SrIrN", "space_group": "P4_2/mmc", "share_of_atoms": 0.188, "formation_energy_eV_per_atom": -0.721, "structure_is_from": "OQMD"}], "energy_above_that_mixture_meV_per_atom": -4}, "notes_on_the_results": {"notes": ["Through its 6 N, Sr1 shares edges with 11 Sr, and corners with 2 Sr (Sr–N–Sr 179°). Through its 6 N, Sr2 shares edges with 8 Sr, and corners with 6 Sr (Sr–N–Sr 158 to 179°). Through its 5 N, Sr3 shares edges with 8 Sr, and corners with 5 Sr (Sr–N–Sr 178 to 179°). That count leaves out Ir and C.", "The formation energy is relative to fcc Sr (ferromagnetic in r²SCAN, unlike the real metal; the moments lower that metal by about 8 meV per Sr atom), fcc Ir, graphite and N₂ molecules.", "The relaxed crystal is itself among the listed phases, one built by analogy with a form of Sr₆CoC₂N₇.", "Its band edges weren't searched for again with spin–orbit coupling, so its gap with that may be too wide.", "Without a U, the gap in r²SCAN of a compound with moments on an open d shell can be several times too narrow."]}, "run_times": {"relaxation_and_ground_state": ["The learned potential PET-MAD, first guess at the structure, which DFT may not use (32 atoms): 22 s on 4 vCPUs (AMD EPYC).", "r²SCAN single point, 2 runs (32 atoms): 44 s (32 k-points, light settings) and 79 s (20 k-points, spin-polarised) on 4 vCPUs (AMD EPYC).", "r²SCAN single point, 10 runs (spin-polarised): from 23 s (32 atoms, 32 k-points, light settings) to 3.1 min (64 atoms, 36 k-points) on 16 vCPUs, summing to 10 min.", "r²SCAN relaxation, 2 runs (spin-polarised, 6 steps): 51 s (64 atoms, 12 k-points) and 76 s (32 atoms, 32 k-points) on 16 vCPUs (AMD EPYC).", "r²SCAN single point with band energies, 3 runs (64 atoms, spin-polarised): from 60 s (8 k-points, bands at 11 k-points) to 3.2 min (36 k-points, bands at 30 k-points) on 16 vCPUs (AMD EPYC), summing to 6.8 min.", "r²SCAN+SOC single point with band energies (64 atoms, 8 k-points, bands at 11 k-points): 25 min on 16 vCPUs (AMD EPYC).", "Together these used 12 vCPU-hours."]}}